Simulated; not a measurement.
{"formula": "CeAsS", "space_group": "Pnma", "property": "altermagnetism and spin splitting", "method": {"name": "r²SCAN", "program": "dft", "known_error": "Its classing of a given order agreed with a second analysis for all 137 antiferromagnets in our tests, so it is as sure as the calculated order and structure."}, "notes": ["These values belong to the calculated collinear order, which may well not be the real one, and another order would have others.", "In the calculated order, spins are opposed in all of the Ce–Ce pairs at 3.96 Å and in none at 4.00 Å. The real crystal's pattern can be another.", "The remaining notes are on the crystal's structure and ground state.", "r²SCAN leaves the 4f electron of trivalent Ce at the Fermi level, which can make an insulator a metal. A partly filled 4f shell has several states in r²SCAN, and a calculation can end in one that is up to 0.1 eV per atom above the lowest.", "r²SCAN can give a metal moments that are too large, or that the real one lacks, and can choose the wrong order."], "caution": "The crystal's structure or ground state is in some doubt; see the notes after the results.", "structure": {"cell": {"a": 17.456, "b": 3.956, "c": 4.002}, "sites": [["Ce", "4c", 0.146, 0.25, 0.2356], ["As", "4c", 0.0025, 0.25, 0.703], ["S", "4c", 0.3146, 0.25, 0.2351]], "relaxed_in": "r²SCAN", "starting_structure": "a calculated one from the Materials Project"}, "values": {"is_altermagnet": false, "largest_spin_moment_within_a_sphere_μB": 0.93, "best_other_order_less_best_altermagnet_meV_per_magnetic_atom": -56}, "ground_state": {"method": "r²SCAN", "program": "dft", "energy_above_hull_meV_per_atom": 0, "magnetic_order": "antiferromagnetic", "kind_of_order_is_decided_in_this_method": false}, "notes_on_the_results": {"notes": ["It isn't an altermagnet, since a translation takes one spin's atoms to the other's, which makes the two spins' bands the same at every k-point. Of the orders that were searched, the best altermagnet lies 56 meV per Ce higher. That compares the best order of each sort on the structure and k-points of the search's rougher runs, and so leaves out what each gains by relaxing.", "The remaining notes are on the crystal's structure and ground state.", "The magnetic order is undecided, since the states that were compared may fill their orbitals differently."]}}